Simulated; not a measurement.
{"formula": "VTeSe4", "space_group": "P-1", "property": "magnetic ground state among collinear orders", "method": {"name": "r²SCAN+rVV10", "program": "dft", "known_error": "On metals of V to Ni other than oxides and halides in our tests, it told rightly whether a magnet has a net moment or is an antiferromagnet in 82 of 96, made strong magnets' net moments 14% too large on average, and gave moments to 13 of 22 that have no magnetic order. Its competing phases and elements may have used any of our builds. Put on one zero, their energies agreed within 0.13 meV per atom in nine of ten, but about one magnetic run in fifty ended in another state."}, "notes": ["The moments are spins alone, and a site's is that within a sphere whose radius is about 0.4 of its atom's shortest bond.", "A label such as Se1 counts that element's sites, in the structure's order.", "The values with spin–orbit coupling rest on a further run, with no atom moved and the spins started along c. All the others leave it out.", "Plain r²SCAN's moments in the antiferromagnetic metals that we tested were about right where the measured ones are large, but 1 to 2 μB too high where those are about 2 μB or less. Plain r²SCAN also gives moments, small or large, to many metals that have no magnetic order.", "Without a U, r²SCAN+rVV10 can turn an insulating sulfide or selenide with moments into a metal, as r²SCAN did GaV₄S₈ in our tests, though most such metals had no gap in HSE06 either."], "caution": "Some of these results are doubtful; see the notes after them.", "structure": {"cell": {"a": 6.423, "b": 6.941, "c": 7.3, "alpha": 100.9, "beta": 103.66, "gamma": 102.07}, "sites": [["V", "2i", 0.2741, 0.5038, 0.4982], ["Te", "2i", 0.198, 0.9537, 0.0549], ["Se", "2i", 0.032, 0.3871, 0.7249], ["Se", "2i", 0.0946, 0.7892, 0.6069], ["Se", "2i", 0.3965, 0.393, 0.1987], ["Se", "2i", 0.4658, 0.2463, 0.6059]], "relaxed_in": "r²SCAN+rVV10", "starting_structure": "a calculated one from the Alexandria database"}, "values": {"magnetic_order": "antiferromagnetic", "kind_of_order_is_decided_in_this_method": true, "net_moment_μB_per_formula_unit": 0.0, "site_moments_μB": {"V": [0.91, -0.91], "Te": [0.05, -0.05], "Se1": [0.05, -0.05], "Se2": [0.04, -0.04], "Se3": [0.06, -0.06], "Se4": [0.06, -0.06]}, "with_spin_orbit": {"sizes_of_spin_moments_μB": {"V": 0.9}}, "without_it_on_the_same_k_points": {"sizes_of_spin_moments_μB": {"V": 0.91}}, "list_of_orders": [{"order": "spins opposed in none of the V–V pairs at 2.97 Å, all at 3.38 Å, all at 7.02 Å and all at 7.25 Å (0.7 μB on V)", "energy_meV_per_magnetic_atom": -16.6}, {"order": "spins opposed in none of the V–V pairs at 2.97 Å, all at 3.38 Å, all at 7.02 Å and none at 7.25 Å (0.7 μB on V)", "energy_meV_per_magnetic_atom": -16.0}, {"order": "spins opposed in none of the V–V pairs at 2.97 Å, all at 3.38 Å, none at 7.02 Å and all at 7.25 Å (0.7 μB on V)", "energy_meV_per_magnetic_atom": -15.1}, {"order": "the ground state's order (spins opposed in none of the V–V pairs at 2.97 Å, none at 3.38 Å, all at 7.02 Å and all at 7.25 Å)", "energy_meV_per_magnetic_atom": -7.9}, {"order": "parallel spins", "energy_meV_per_magnetic_atom": 0}, {"order": "spins opposed in all of the V–V pairs at 2.97 Å, all at 3.38 Å, 1/3 at 7.02 Å and none at 7.25 Å (0.7 μB on V)", "energy_meV_per_magnetic_atom": 38}]}, "ground_state": {"method": "r²SCAN+rVV10", "program": "dft", "energy_above_hull_meV_per_atom": 79}, "notes_on_the_results": {"notes": ["By their coarse meshes of k-points, the list's energies can be several meV off.", "Spins are parallel out to 6.42 Å, and opposed in all of the V–V pairs at 6.89 Å and in all at 6.94 Å. The spins form alternating (0 1 −1) layers, 5.5 Å apart.", "This is the lowest state found from 30 collinear starts. The list's distances and energies, per V, are from rougher runs with fewer k-points, on one structure close to the final one. With the two compared states relaxed and with the full k-points, this state lies 7.6 meV per V below parallel spins. The order that is lowest in the list ends 8.6 meV per V above this one. The list leaves out further states, from +42 up."]}}